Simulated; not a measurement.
{"material": "amorphous Sc₂O₃", "defect": "Y in place of Sc", "method": "These results are calculated by density functional theory, in the hybrid HSE06 unless a key names another functional. The film is modelled by 6 periodic cells, with no surface, which were chosen from 11 for a low energy and a wide gap. First the learned potential PET-MAD-S 1.6 quenched them from the melt at about 300 K/ps, with springs to keep hot anions from pairing. r²SCAN then aged each by keeping whichever of over 100 local disturbances lowered it, and r²SCAN+rVV10 relaxed it to zero stress. Plain r²SCAN then relaxed its atoms once more. Each site is a random Sc atom of a cell. The film only relaxes about the defect, and isn't melted or annealed with it, so an impurity that was there during growth may be bonded otherwise. Our plane-wave PAW DFT code relaxed each charge at fixed volume and spin, first in r²SCAN (500 eV) from distorted starts and from the neighbouring charges' structures, and then in HSE06 (450 eV) from the best of those, at Γ. Spin–orbit coupling and zero-point motion are left out. Charged cells have Kumagai and Oba's correction, and vertical levels that of Gake et al., both in our own code, with the film's dielectric constants from perturbation theory in r²SCAN, at Γ in one to three of its cells.", "known_error": "In our tests, mostly on vacancies, H and main-group guests in oxides and nitrides, a site's thermodynamic level in HSE06 moved by 0.05 eV in VASP at the same structures (root mean square), by 0.2 in a cell four times as large, and by 0.2 with 60% more starts, which moved a mean of six sites by 0.1. Most hardly moved, and a few by 1 eV or more. Those starts moved HSE06's vertical levels by 0.4 eV, and formation energies in both HSE06 and r²SCAN by 0.2, apart from two sites in Si₃N₄. Where we compared them, HSE06's gaps of such cells lay from about 1.5 eV under measured ones (SiO₂ and AlN) to about 1 over (Nb₂O₅), so whether a level near an edge is in a real film's gap isn't settled.", "check_against_measurements": "In HSE06, eleven vertical levels in amorphous oxides were 0.9 eV from measured absorption, photoemission and detrapping energies (root mean square), which misses our bar of 0.6, though an absorption also has the attraction that these leave out. The error in a change was 1.2 eV, against 2.1 for predicting none. HSE06's thermodynamic levels in two silicate glasses failed against redox potentials in melts: under 80% of pairs were in order, and changes were worse than predicting none. A melt compensates each charge and these cells don't, and the errors follow the defect's charge, by about 1 eV for each unit.", "definitions": "A level is the Fermi level at which two relaxed charges are equal in energy, whatever barrier lies between them. A vertical level keeps the atoms of its first charge, and has no attraction between electron and hole. Each method's edges are its own highest filled and lowest empty levels of the same cell with nothing added. They can be tail states, and they and the film's own traps can lie on the miscoordinated atoms that a fast quench leaves. U is the level at which a charge gains an electron less that at which it loses one. It is given only at sites where every carrier is on or beside the defect, and the spin on the Y changes in both steps with no bond between anions made or broken, so its mean needn't be the difference of the mean levels. A carrier counts as spread if under about half of it lies in a sphere of 15 atoms' volume. So small a cell can't hold a shallow, hydrogen-like state. A state with no unpaired electron is spin-restricted. Each method has its own state of each charge, which is the lowest that it found, except that one with a spread carrier has to be 0.7 eV lower to count, and one with a carrier trapped elsewhere 0.5 eV. Charges that weren't tried can be lower, as the film itself can trap further carriers. A bond is any contact within 0.45 Å of the covalent radii's sum that no third atom bridges at over 80°. Formation energies have the Fermi level at the method's own valence edge, and exchange atoms with hcp Y and hcp Sc. They leave out what the glass itself gained, where undoing the defect shows a gain. If the Y held all the change, its formal valence would be the charge plus 3. An atom's spin or share is that in its Voronoi cell.", "charges_tried": ["+1", "0", "−1"], "site": "2 of 6", "place_angstrom": [9.14, 3.12, 8.57], "bonds_of_the_Sc_that_was_there_in_r2scan": "O at 2.10, O at 2.11, O at 2.15, O at 2.16, O at 2.19, O at 2.25 Å", "the_host_cells_atoms_by_number_of_bonds_in_r2scan": {"O": {"3": 11, "4": 45, "5": 7}, "Sc": {"5": 8, "6": 30, "7": 4}}, "structure_before_relaxing_made_from_the_r2scan_host": {"lattice_angstrom": [[10.679, -0.24, -0.028], [-0.235, 10.701, 0.098], [-0.025, 0.101, 10.913]], "positions_angstrom": {"O1": [5.92, 8.95, 7.25], "O2": [6.5, 0.96, 1.56], "O3": [4.73, 3.15, 10.09], "O4": [3.81, 9.25, 5.46], "O5": [9.81, 4.94, 9.51], "O6": [1.84, 2.61, 9.66], "O7": [7.62, 6.35, 4.8], "O8": [2.94, 4.02, 7.15], "O9": [4.9, 6.62, 2.49], "O10": [10.43, 7.69, 9.77], "O11": [0.27, 3.4, 7.5], "O12": [9.78, 7.19, 1.46], "O13": [8.66, 9.43, 6.65], "O14": [5.4, 3.87, 2.18], "O15": [4.37, 1.11, 4.86], "O16": [0.79, 4.89, 5.34], "O17": [3.0, 8.47, 8.51], "O18": [10.64, 4.6, 1.45], "O19": [6.37, 9.04, 4.39], "O20": [2.04, 5.55, 9.33], "O21": [6.69, 1.15, 6.98], "O22": [1.56, 1.5, 5.84], "O23": [7.28, 8.79, 1.49], "O24": [6.85, 0.42, 9.81], "O25": [7.48, 5.99, 2.14], "O26": [5.34, 8.42, 10.46], "O27": [2.29, 5.14, 2.94], "O28": [6.1, 3.7, 5.0], "O29": [8.24, 4.05, 6.85], "O30": [1.29, 0.36, 8.32], "O31": [7.5, 6.68, 7.44], "O32": [1.8, 9.59, 10.68], "O33": [0.9, 9.57, 5.97], "O34": [9.41, 0.89, 8.47], "O35": [2.54, 3.85, 0.85], "O36": [9.06, 3.63, 4.31], "O37": [9.48, 1.37, 5.72], "O38": [9.7, -0.19, 11.23], "O39": [3.92, 1.31, 7.78], "O40": [8.08, 3.59, 1.12], "O41": [8.03, 8.69, 9.21], "O42": [1.45, 1.08, 0.92], "O43": [2.27, 7.43, 3.95], "O44": [7.36, 2.96, 9.67], "O45": [1.53, 10.26, 3.21], "O46": [9.19, 9.48, 3.32], "O47": [4.82, 6.32, 5.17], "O48": [4.97, 6.29, 7.97], "O49": [2.33, 6.69, 6.5], "O50": [10.19, 6.74, 4.07], "O51": [10.32, 6.41, 6.93], "O52": [7.57, 6.5, 10.36], "O53": [10.01, 2.49, 10.49], "O54": [8.98, 1.26, 2.2], "O55": [6.88, 1.05, 4.25], "O56": [2.14, 6.92, 0.93], "O57": [3.67, 1.61, 2.14], "O58": [4.33, 9.41, 2.17], "O59": [0.57, 2.4, 3.29], "O60": [5.45, 3.69, 7.64], "O61": [4.99, 5.65, 10.79], "O62": [4.11, 0.42, 10.58], "O63": [3.42, 3.53, 4.47], "Sc64": [9.56, 3.13, 2.46], "Sc65": [4.39, 2.8, 6.05], "Sc66": [9.19, 6.71, 8.6], "Sc67": [9.34, 5.32, 5.41], "Sc68": [2.61, 10.26, 1.5], "Sc69": [2.02, 2.23, 7.72], "Sc70": [4.03, 4.77, 8.87], "Sc71": [5.4, 2.01, 3.08], "Sc72": [3.97, 7.75, 6.91], "Sc73": [6.36, 5.16, 6.64], "Sc74": [5.76, 1.93, 8.77], "Sc75": [3.26, 2.12, 0.15], "Sc76": [9.01, 8.55, 0.05], "Sc77": [5.55, 10.08, 0.5], "Sc78": [1.72, 7.7, 9.99], "Sc79": [8.94, 5.42, 0.62], "Sc80": [-0.39, 10.89, 6.84], "Sc81": [1.17, 5.24, 7.44], "Sc82": [2.37, 3.09, 2.8], "Sc83": [7.77, 2.39, 5.55], "Sc84": [7.61, 10.4, 8.22], "Sc85": [6.18, 7.11, 0.94], "Sc86": [0.82, 4.22, 10.56], "Sc87": [7.37, 8.13, 5.98], "Sc88": [0.87, 7.71, 5.48], "Sc89": [8.61, 7.55, 3.05], "Sc90": [3.53, 5.56, 1.33], "Sc91": [5.51, 10.53, 5.68], "Sc92": [6.29, 7.58, 8.94], "Sc93": [2.85, 10.33, 9.07], "Sc94": [0.04, 0.42, 2.34], "Sc95": [6.23, 3.95, 0.29], "Sc96": [0.89, 6.57, 2.48], "Sc97": [4.29, 8.16, 3.73], "Sc98": [7.44, 10.43, 3.02], "Sc99": [6.1, 5.31, 3.58], "Sc100": [2.54, -0.04, 4.89], "Sc101": [2.83, 5.45, 4.86], "Sc102": [0.22, 2.91, 5.29], "Sc103": [8.21, 1.5, 0.21], "Sc104": [0.36, 1.0, 10.06], "Y105": [9.14, 3.12, 8.57]}}, "gap_in_hse06_ev": 5.66, "gap_in_r2scan_ev": 4.41, "levels": [{"charges": "+1/0", "above_valence_edge_in_hse06_ev": 0.81, "below_conduction_edge_in_hse06_ev": 4.85, "above_valence_edge_in_r2scan_ev": 0.21, "notes_on_hse06": ["Here a carrier lies mainly on the film's atoms beyond the defect's first neighbours at charge +1, in a trap that the film has anyway or that the defect made."]}, {"charges": "0/−1", "above_valence_edge_in_hse06_ev": 5.11, "below_conduction_edge_in_hse06_ev": 0.56, "above_valence_edge_in_r2scan_ev": 4.26, "notes_on_hse06": ["Here a carrier lies mainly on the film's atoms beyond the defect's first neighbours at charge −1, in a trap that the film has anyway or that the defect made."]}], "states_in_hse06": [{"charge": "+1", "unpaired_electrons": 1, "carriers": "some trapped elsewhere in the film", "lowest_of_the_charges_tried_at_fermi_levels": "below 0.81 eV", "formation_energy_in_r2scan_ev": -0.43, "correction_included_in_hse06_ev": 0.17, "bonds_of_the_added_Y": "O at 2.20, O at 2.23, O at 2.25, O at 2.31, O at 2.33, O at 2.35 Å", "atoms_with_most_spin": [{"atom": "O43", "spin": 0.64, "from_the_added_atom_angstrom": 7.3, "bonds": "Sc at 2.26, Sc at 2.27, Sc at 2.32, Sc at 2.32 Å"}, {"atom": "O27", "spin": 0.31, "from_the_added_atom_angstrom": 7.0, "bonds": "Sc at 2.03, Sc at 2.09, Sc at 2.10, Sc at 2.23 Å"}], "other_minima": [{"uncorrected_energy_over_this_in_hse06_ev": 0.17, "unpaired_electrons": 1}, {"uncorrected_energy_over_this_in_hse06_ev": 0.37, "unpaired_electrons": 1}], "unpaired_electrons_tried_in_either_method": [1], "starts": {"HSE06": 4, "r²SCAN": 9}, "largest_force_ev_per_angstrom": 0.042, "relaxed_positions_of_atoms_that_moved_over_0.15_angstrom": {"O27": [2.34, 5.32, 3.02], "O29": [8.19, 4.13, 6.72], "O37": [9.47, 1.47, 5.89], "O43": [2.33, 7.33, 3.83], "Sc96": [0.78, 6.56, 2.37], "Sc97": [4.47, 8.2, 3.71]}}, {"charge": "0", "unpaired_electrons": 0, "lowest_of_the_charges_tried_at_fermi_levels": "above 0.81 eV and below 5.11 eV", "formation_energy_in_r2scan_ev": -0.22, "bonds_of_the_added_Y": "O at 2.21, O at 2.23, O at 2.25, O at 2.31, O at 2.32, O at 2.34 Å", "unpaired_electrons_tried_in_either_method": [0], "starts": {"HSE06": 1, "r²SCAN": 8}, "largest_force_ev_per_angstrom": 0.016, "relaxed_positions_of_atoms_that_moved_over_0.15_angstrom": {"O29": [8.19, 4.13, 6.73], "O37": [9.47, 1.48, 5.87]}}, {"charge": "−1", "unpaired_electrons": 1, "carriers": "some trapped elsewhere in the film", "lowest_of_the_charges_tried_at_fermi_levels": "above 5.11 eV", "formation_energy_in_r2scan_ev": 4.04, "correction_included_in_hse06_ev": 0.01, "bonds_of_the_added_Y": "O at 2.22, O at 2.23, O at 2.24, O at 2.29, O at 2.29, O at 2.35 Å", "atoms_with_most_spin": [{"atom": "Sc95", "spin": 0.45, "from_the_added_atom_angstrom": 4.1, "bonds": "O at 2.06, O at 2.10, O at 2.14, O at 2.14, O at 2.15 Å"}, {"atom": "Sc79", "spin": 0.24, "from_the_added_atom_angstrom": 3.8, "bonds": "O at 2.06, O at 2.12, O at 2.12, O at 2.17, O at 2.24, O at 2.25 Å"}], "other_minima": [{"uncorrected_energy_over_this_in_hse06_ev": 0.42, "unpaired_electrons": 1}], "unpaired_electrons_tried_in_either_method": [1], "starts": {"HSE06": 2, "r²SCAN": 8}, "largest_force_ev_per_angstrom": 0.04, "relaxed_positions_of_atoms_that_moved_over_0.15_angstrom": {"O37": [9.47, 1.48, 5.87], "O40": [8.03, 3.45, 1.25], "O44": [7.27, 2.9, 9.78], "O52": [7.7, 6.76, 10.36], "Sc79": [8.79, 5.32, 0.59], "Sc95": [6.2, 3.83, 0.38]}}]}